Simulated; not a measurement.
{"formula": "ZrSnGe", "space_group": "Cmcm", "property": "electric field gradients and quadrupole couplings", "method": {"name": "r²SCAN", "program": "dft", "known_error": "In our tests on 74 crystals, 83 quadrupole couplings of various elements lay typically 10% from the measured ones, and within 25% four times in five, though small ones can be far off."}, "notes": ["The gradients are for atoms at rest. Vzz is the tensor's principal value of largest size. A coupling is the size of eQVzz/h, for the isotope's tabulated quadrupole moment Q (Stone, IAEA, INDC(NDS)-0833, 2021).", "Spin–orbit coupling is left out, which can move the gradients at and beside Sn. In our tests it moved some heavy elements' by next to nothing, and Bi's in Bi₂Se₃ by over half.", "The remaining notes are on the crystal's structure and ground state.", "r²SCAN puts grey tin, the reference for Sn, about 0.1 eV per atom too far below white tin, the metal (against the real difference in Mehl et al., arXiv:2010.07168). So a metal's formation energy can be about 0.1 eV too high for each Sn atom, as our fit to measured intermetallics also finds, with a wide scatter. That changes its energy above the hull only where elemental Sn is a competing phase."], "caution": "Some of these results are doubtful; see the notes after them.", "values": {"sites": {"Zr": {"Vzz_1e21_V_per_m2": 1.03, "asymmetry": 0.73, "isotope": "91Zr", "quadrupole_coupling_size_MHz": 4.37, "highest_NQR_line_MHz": 1.21}, "Sn": {"Vzz_1e21_V_per_m2": -13.2, "asymmetry": 0.06}, "Ge": {"Vzz_1e21_V_per_m2": 11.1, "asymmetry": 0.76, "Vzz_axis": "along b", "isotope": "73Ge", "quadrupole_coupling_size_MHz": 52.6, "highest_NQR_line_MHz": 8.35}}}, "structure": {"cell": {"a": 4.026, "b": 15.438, "c": 3.979}, "sites": [["Zr", "4c", 0, 0.0969, 0.25], ["Sn", "4c", 0, 0.7497, 0.25], ["Ge", "4c", 0, 0.4429, 0.25]], "relaxed_in": "r²SCAN", "starting_structure": "a calculated one from the Alexandria database"}, "ground_state": {"method": "r²SCAN", "program": "dft", "energy_above_hull_meV_per_atom": 99, "magnetic_order": "none"}, "notes_on_the_results": {"notes": ["By Löwdin's projections, Ge's p orbital along the axis of Vzz holds 0.83 electrons, and the two across it 1.02 each on average. These counts move charge from anions to cations, so they compare only between sites with like neighbours, and to about 0.03 electron. In our tests an imbalance of under 0.2 electron followed the gradient poorly.", "At Zr and Sn, a coarser mesh of k-points may change the gradient by up to a quarter, or by 0.04 × 10²¹ V/m² where it is small."]}, "run_times": {"this_property": ["r²SCAN single point with electric field gradients, 2 runs (6 atoms): 13 s (3,234 k-points) and 15 s (1,584 k-points) on 16 vCPUs.", "r²SCAN single point (6 atoms, 672 k-points): 13 s on 4 vCPUs (AMD EPYC).", "Together these used 8.3 vCPU-minutes."]}}